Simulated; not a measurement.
{"formula": "C10H8AgN2O10V4", "space_group": "P-1", "property": "Bader charges", "method": {"name": "r²SCAN+rVV10, with Bader's analysis of the density", "program": "our DFT code", "known_error": "In our tests on over 100 crystals, our DFT code's and VASP's mean charges of an element differed by 0.01 e in the median, and by about 0.3 e at most, in perchlorates, where our DFT code's match a calculation with all the electrons."}, "notes": ["Sites are numbered by element in the order of the structure's list, and are given only where an element's atoms differ by 0.05 e or more.", "A Bader charge is not an oxidation state: in a salt it's usually smaller, and in an alloy it also counts how the atoms share the space.", "Our own script averages the atoms' charges, and gives any maximum of the density on a bond between two like atoms of a non-metal or metalloid to those atoms.", "Electrons between the atoms, as in an electride, count as an atom's unless the density has a maximum there.", "The remaining notes are on the crystal's structure and ground state.", "Without a U, r²SCAN+rVV10 can turn an insulating salt or complex with moments into a metal.", "r²SCAN+rVV10 can give a metal moments that are too large, or that the real one lacks, and can choose the wrong order."], "caution": "The crystal's structure or ground state is in some doubt; see the notes after the results.", "structure": {"cell": {"a": 3.537, "b": 10.353, "c": 20.99, "alpha": 89.56, "beta": 89.28, "gamma": 83.95}, "sites": [["Ag", "2i", 0.0264, 0.0781, 0.2468], ["V", "2i", 0.2376, 0.5197, 0.0593], ["V", "2i", 0.2479, 0.4893, 0.5603], ["V", "2i", 0.2777, 0.4402, 0.2159], ["V", "2i", 0.2825, 0.3803, 0.7051], ["C", "2i", 0.1921, 0.9342, 0.3695], ["C", "2i", 0.2497, 0.0614, 0.863], ["C", "2i", 0.2152, 0.8459, 0.889], ["C", "2i", 0.3358, 0.1463, 0.3742], ["C", "2i", 0.3032, 0.9109, 0.4316], ["C", "2i", 0.3777, 0.087, 0.9228], ["C", "2i", 0.343, 0.8645, 0.9498], ["C", "2i", 0.4457, 0.1305, 0.4368], ["C", "2i", 0.4303, 0.9875, 0.968], ["C", "2i", 0.4363, 0.0104, 0.467], ["O", "2i", 0.1867, 0.6664, 0.0819], ["O", "2i", 0.2057, 0.619, 0.6004], ["O", "2i", 0.2369, 0.5568, 0.2915], ["O", "2i", 0.2394, 0.5436, 0.4671], ["O", "2i", 0.2426, 0.4972, 0.7807], ["O", "2i", 0.2452, 0.5254, 0.9632], ["O", "2i", 0.2747, 0.4257, 0.1307], ["O", "2i", 0.2871, 0.3643, 0.6196], ["O", "2i", 0.3262, 0.2934, 0.2411], ["O", "2i", 0.3233, 0.2352, 0.7312], ["N", "2i", 0.1709, 0.9425, 0.8459], ["N", "2i", 0.2101, 0.0499, 0.3409], ["H", "2i", 0.0838, 0.8595, 0.3414], ["H", "2i", 0.2105, 0.1373, 0.8271], ["H", "2i", 0.1446, 0.7515, 0.8741], ["H", "2i", 0.3492, 0.2378, 0.3496], ["H", "2i", 0.2829, 0.8146, 0.4509], ["H", "2i", 0.4371, 0.185, 0.9324], ["H", "2i", 0.3672, 0.7825, 0.9823], ["H", "2i", 0.546, 0.2128, 0.4602]], "relaxed_in": "r²SCAN+rVV10", "starting_structure": "a measured one from the Crystallography Open Database"}, "values": {"mean_charges_e": {"Ag": 0.62, "V": 2.24, "C": 0.21, "O": -0.99, "N": -1.31, "H": 0.11}, "charges_of_unlike_sites_e": {"C1": 0.53, "C2": 0.52, "C3": 0.53, "C4": 0.54, "C5": -0.01, "C6": -0.01, "C7": -0.02, "C8": -0.01, "C9": -0.01, "C10": -0.01, "O1": -0.81, "O2": -0.8, "O3": -1.15, "O4": -1.16, "O5": -1.15, "O6": -1.16, "O7": -1.03, "O8": -1.02, "O9": -0.84, "O10": -0.8, "H1": 0.12, "H2": 0.13, "H3": 0.12, "H4": 0.14, "H5": 0.09, "H6": 0.13, "H7": 0.09, "H8": 0.08}, "mean_basin_volumes_Å3": {"Ag": 23.1, "V": 7.4, "C": 9.6, "O": 16.1, "N": 12.3, "H": 5.5}}, "ground_state": {"method": "r²SCAN+rVV10", "program": "our DFT code", "energy_above_hull_meV_per_atom": 188, "magnetic_order": "ferromagnetic", "kind_of_order_is_decided_in_this_method": false}, "notes_on_the_results": {"notes": ["The remaining notes are on the crystal's structure and ground state.", "The magnetic order is undecided, since the lowest states are too close to rank with confidence.", "The ground state's Fermi level lies about 0.4 eV above a gap of about 0.4 eV, with 2 electrons between them for every 70 atoms, and about 0.3 eV below a gap of about 0.3 eV, with 2 holes between them for every 70 atoms."]}, "run_times": {"this_property": ["Our DFT code, r²SCAN+rVV10 single point with Bader charges (70 atoms, 144 k-points, spin-polarised): 8.7 min on 16 vCPUs (AMD EPYC)."]}}